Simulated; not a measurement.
{"defect": "Al in place of Hf", "place": "2.2 Å into the amorphous HfO₂ from interface 2, amorphous HfO₂ over amorphous Al₂O₃", "stack": "amorphous HfO₂ on amorphous Al₂O₃", "series": ["Al on the Hf site of amorphous HfO₂ in a stack of amorphous HfO₂ on amorphous Al₂O₃, by its depth at interface 2, amorphous HfO₂ over amorphous Al₂O₃"], "model": "The clean cell has 250 atoms and is 11.0 × 11.0 Å in the plane. It repeats 12 Å of amorphous HfO₂ and 11 Å of amorphous Al₂O₃, with no vacuum. The periodic stack has 12 Å of amorphous HfO₂ and 11 Å of amorphous Al₂O₃, with two abrupt interfaces and no hydrogen. Both glasses were melted and quenched together, with walls to keep their cations from mixing, on the learned potential NEP89, and then annealed on the learned potential PET-MAD, while a restraint kept the layers from polarising along the normal. This one was chosen from 8 that r²SCAN relaxed, by their energies, gaps, built-in fields and odd coordinations. r²SCAN aged it by keeping whichever of 210 local disturbances lowered it, and relaxed its atoms and its period at a fixed area. It is one model of many possible local structures.", "method": "Plane-wave PAW DFT in our DFT code, with waves that fade out about a cutoff of 510 eV and end at 561, the one k-point (¼, ¼, ¼) and 0.01 eV of Gaussian smearing. The meta-GGA r²SCAN and the screened hybrid HSE06 each relaxed all the atoms, at a fixed lattice. The learned potential PET-MAD, which knows no charge, relaxed 42 starts near this site and proposed 13 forms. Rough neutral single points, and then the relaxed states' orbitals, suggested which charges could be stable with the Fermi level between about 0.0 and 5.8 eV on HSE06's scale below. No charge past ±4 was tried, nor past ±2 in a cell that differs from the clean one only by an O atom or an added H. r²SCAN relaxed the likeliest forms, and some that were built by rule, with the charge +3, +2, +1, 0 or −1. In each charge that it held, it also relaxed any new form among the lowest two that another learned potential found from those forms and 32 or more distortions. That search had two rounds, whose starts and forms are counted together, repeats included. The second had more and other distortions, and handed up to twice as many forms to r²SCAN. HSE06 relaxed the lowest of them and further starts, with the charge +1, 0 or −1. Each charge's lowest state was then solved again, in every functional, with a free spin and a search for lower electronic states. A charge counts only if it stays at the defect. Its periodic images are removed by this study's own solution of Komsa and Pasquarello's model, with a Gaussian charge and a fitted dipole between layers of calculated permittivity, lined up at the far atoms. As a check, HSE06 relaxed each state again in a cell of twice the area, without that search. A layer's band edges are calculated apart, in the same functional on a k-mesh, and lined up by the potential at its inner atoms. They are the bulk material's, and lack a thin layer's confinement, though a monolayer's are those of the lone sheet. A crystal's have r²SCAN's shift from spin–orbit coupling, which nothing else has, and a glass's lie in the tails of its bands. No energy has vibrations or temperature.", "known_errors": "Against 10 measured levels of dangling bonds at Si and SiC under SiO₂, HSE06 was 0.58 eV off on average (28% of the gap). That failed our check, as it did no better between like cases than predicting no change. On Si its +1/0 levels were on average 0.31 eV too low (28%), and its 0/−1 levels 0.13 eV too high (12%). On SiC those of a C adatom over a second-layer C, which may not be the measured centre, were 2.01 eV too high (62%). Against 46 measured levels of main-group defects in bulk crystals, placed in the middle of such stacks' channels, HSE06 gave a value for 43, and was 0.13 eV off on average (7% of the gap). That missed our marks, but beat predicting no change between like cases. Against 24 measured levels of transition metals placed likewise, HSE06 was 0.18 eV off on average (13% of the gap). That passed our check. Against 9 measured levels in insulators, which are less surely assigned, HSE06 gave a value for 7, and was 0.54 eV off on average (8% of the insulator's calculated gap), mostly too low. That missed our marks, but beat predicting no change between like cases. Against 36 measured valence offsets at insulators, HSE06 was 0.73 eV off on average (36% of their size), mostly too low. That missed our marks, but beat predicting no change between like cases. HSE06's isotropic hyperfine couplings were a median of 22% from 9 measured ones. That missed our marks, but beat predicting no change between like cases. This stack's HSE06 barrier for electrons from amorphous HfO₂ into amorphous Al₂O₃, as a mean over its interfaces, is 0.35 eV (126%) under the difference of their measured barriers on Si, and has the opposite sign, so which side's band edge is the higher is probably wrong here. A 4×4 k-mesh moved r²SCAN's formation energies of seven defects by up to 0.03 eV (about 1%) in a stack on Si that is 12 Å wide, and a Si vacancy's by 0.18 eV (about 5%) in one of 11 Å. The search for forms had one round unless the method says two, and it can miss a lower one, above all in a glass. After one round, a harder search put some charge over 0.1 eV lower in r²SCAN in 18 of 70 random defects, by 0.55 eV on average (19% of those formation energies) and up to 1.3. After two, a third round did so in 8 of 50 others, by 0.47 eV on average (23% of those formation energies) and up to 1.0. A state with fewer than two unpaired electrons had our DFT code's light search for lower electronic states, and its standard one lowered none of 180 such states. In 139 defects, VASP's r²SCAN levels on the same structures differed by 0.02 eV on average (0.8% of the first layer's HSE06 gap).", "notes": ["In HSE06's charge +1 the stack's own anions have bonded to each other (O184–O222), which takes two holes. A level that makes such a bond may be the stack's own, and the search reaches it beside only some defects.", "A cell of twice the area moves HSE06's energy of charge 0 by +0.16 eV and −1 by +0.17 eV, so the values aren't converged to better than that.", "In HSE06's charge +1 the atoms that have moved or rebonded reach nearly or right across the cell, so that form may need its own periodic images. A cell of twice the area gave no check of it.", "In HSE06 the valence band of amorphous Al₂O₃ reaches into the gap of amorphous HfO₂, to 0.25 eV, so a level or a Fermi level under that lies in that band."], "conventions": "Edges, levels and orbitals count from each functional's own valence edge of amorphous HfO₂, where that layer comes nearest to the defect. A formation energy has the Fermi level there, and exchanges atoms with fcc Al and hcp Hf. A solid element has its r²SCAN structure, a dense k-mesh, and no spin unless it's Cr, Mn, Fe, Co or Ni. A hybrid's energy for a metal is a doubtful zero, as the program often warned there of an unstable state, and its search lowered Co and Ni by 0.1 to 0.3 eV an atom. Atoms keep their numbers in the clean stack. The near atoms' places count from the defect's centre, with z across the layers. Each is at its periodic image nearest that, so a bond may cross the cell's edge. An IAO charge is an atom's charge in our DFT code's intrinsic atomic orbitals. A distortion includes any shift of whole layers against each other, which so small a cell can exaggerate.", "the_site_in_the_clean_stack_in_HSE06": {"atoms": [{"atom": "Hf35", "bonds_angstrom": ["O 1.914", "O 2.068", "O 2.081", "O 2.103", "O 2.243", "O 2.273"], "iao_charge": 1.58}]}, "band_edges_eV": {"HSE06": {"amorphous HfO₂": {"valence": 0.0, "conduction": 5.55}, "amorphous Al₂O₃": {"valence": 0.25, "conduction": 5.69}}, "HISS": {"amorphous HfO₂": {"valence": 0.0, "conduction": 6.36}, "amorphous Al₂O₃": {"valence": 0.18, "conduction": 6.68}}, "TASK": {"amorphous HfO₂": {"valence": 0.0, "conduction": 5.32}, "amorphous Al₂O₃": {"valence": 0.33, "conduction": 6.45}}, "r²SCAN": {"amorphous HfO₂": {"valence": 0.0, "conduction": 4.44}, "amorphous Al₂O₃": {"valence": 0.35, "conduction": 4.72}}}, "lowest held charges as the Fermi level rises through the gap of amorphous HfO₂": {"HSE06": ["+1", "−1"], "HISS": ["+1", "−1"], "TASK": ["+1", "0", "−1"], "r²SCAN": ["+1", "−1"]}, "charge_transition_levels": [{"charges": "+1/0", "eV": {"HSE06": 1.74, "HISS": 2.19, "TASK": 0.38, "r²SCAN": 0.72}, "against amorphous HfO₂": {"in the gap": ["HSE06", "HISS", "TASK", "r²SCAN"]}, "in_HSE06": {"both_charges_can_be_the_lowest": false, "mass_weighted_distortion_angstrom_root_u": 11.3, "note": "The two charges differ in their bonds, so the distortion and any relaxation energy include that rebonding, which may have a barrier.", "from the edges of amorphous HfO₂, eV": {"over_valence": 1.74, "under_conduction": 3.81}, "from the edges of amorphous Al₂O₃, eV": {"over_valence": 1.49, "under_conduction": 3.95}}}, {"charges": "+1/−1", "eV": {"HSE06": 1.54, "HISS": 2.03, "TASK": 0.55, "r²SCAN": 0.69}, "against amorphous HfO₂": {"in the gap": ["HSE06", "HISS", "TASK", "r²SCAN"]}, "in_HSE06": {"both_charges_can_be_the_lowest": true, "mass_weighted_distortion_angstrom_root_u": 11.1, "note": "The two charges differ in their bonds, so the distortion and any relaxation energy include that rebonding, which may have a barrier.", "from the edges of amorphous HfO₂, eV": {"over_valence": 1.54, "under_conduction": 4.01}, "from the edges of amorphous Al₂O₃, eV": {"over_valence": 1.29, "under_conduction": 4.15}}}, {"charges": "0/−1", "eV": {"HSE06": 1.34, "HISS": 1.88, "TASK": 0.72, "r²SCAN": 0.65}, "against amorphous HfO₂": {"in the gap": ["HSE06", "HISS", "TASK", "r²SCAN"]}, "in_HSE06": {"both_charges_can_be_the_lowest": false, "mass_weighted_distortion_angstrom_root_u": 6.3, "note": "The two charges differ in their bonds, so the distortion and any relaxation energy include that rebonding, which may have a barrier.", "from the edges of amorphous HfO₂, eV": {"over_valence": 1.34, "under_conduction": 4.21}, "from the edges of amorphous Al₂O₃, eV": {"over_valence": 1.09, "under_conduction": 4.35}, "at the fixed atoms of charge 0": {"vertical_level_eV": 3.17, "relaxation_energy_eV": 1.83}, "at the fixed atoms of charge −1": {"vertical_level_eV": -0.06, "relaxation_energy_eV": 1.4}, "eV in a cell of twice the area": 1.35}}], "U = E(q+1) + E(q−1) − 2E(q), in eV, by q": {"0": {"HSE06": -0.4, "HISS": -0.31, "TASK": 0.35, "r²SCAN": -0.07}}, "charge_states": [{"charge": "+1", "formation_energy_eV": {"HSE06": 2.39, "HISS": 2.01, "r²SCAN": 3.44}, "in_HSE06": {"net_spin_moment_mu_B": 0, "atoms": [{"atom": "Al251", "bonds_angstrom": {"O199": 1.757, "O198": 1.79, "O229": 1.794, "O62": 1.815}, "bond_angles_degrees": [90.9, 96.4, 106.6, 107.3, 118.5, 135.2], "iao_charge": 1.28}, {"atom": "Hf28", "bonds_angstrom": {"O58": 1.994, "O90": 2.012, "O57": 2.062, "O89": 2.099, "O222": 2.156, "O79": 2.165}, "iao_charge": 1.54, "iao_charge_in_the_clean_stack": 1.58}, {"atom": "O184", "bonds_angstrom": {"O222": 1.433, "Hf3": 2.145, "Hf37": 2.204, "Hf36": 2.404}, "bond_angles_degrees": [67.4, 93.4, 104.3, 119.4, 122.0, 153.3], "iao_charge": -0.38, "iao_charge_in_the_clean_stack": -0.73}, {"atom": "Hf34", "bonds_angstrom": {"O193": 1.958, "O230": 2.011, "O87": 2.048, "O42": 2.158, "O236": 2.205, "O189": 2.253}, "iao_charge": 1.56, "iao_charge_in_the_clean_stack": 1.59}, {"atom": "O214", "bonds_angstrom": {"Al144": 1.779, "Hf38": 2.025, "Hf10": 2.229}, "bond_angles_degrees": [98.9, 100.3, 130.2], "iao_charge": -0.82, "iao_charge_in_the_clean_stack": -0.82}, {"atom": "Hf38", "bonds_angstrom": {"O202": 1.874, "O219": 2.011, "O214": 2.025, "O86": 2.142, "O189": 2.313, "O87": 2.392}, "iao_charge": 1.54, "iao_charge_in_the_clean_stack": 1.6}, {"atom": "O46", "bonds_angstrom": {"Hf18": 2.011, "Hf3": 2.092, "Hf25": 2.134}, "bond_angles_degrees": [105.9, 106.5, 145.7], "iao_charge": -0.74, "iao_charge_in_the_clean_stack": -0.78}, {"atom": "O120", "bonds_angstrom": {"Al136": 1.712, "Hf25": 1.936}, "bond_angles_degrees": [134.6], "iao_charge": -0.8, "iao_charge_in_the_clean_stack": -0.83}], "new_bonds_angstrom": {"Hf3–O86": 2.29, "Hf36–O184": 2.4, "Hf37–O222": 2.12, "Hf38–O87": 2.39, "O62–Al251": 1.81, "O184–O222": 1.43, "O198–Al251": 1.79, "O199–Al251": 1.76, "O229–Al251": 1.79}, "broken_bonds_angstrom": {"Hf28–O184": 3.03, "Hf34–O214": 2.89, "Hf38–O46": 3.49, "Hf38–O120": 3.36, "O86–Al161": 2.95, "Al144–O202": 3.35}, "largest_move_of_a_host_atom_angstrom": {"within 5 Å": 1.9, "beyond": 0.66}, "included_correction_for_periodic_images_eV": 0.03, "near_atoms_angstrom": {"Al251": [-0.26, -0.16, -0.13], "O199": [-0.58, 1.57, -0.11], "O198": [1.21, -1.18, -0.26], "O229": [-1.34, -0.4, 1.28], "O62": [-1.1, -0.83, -1.59], "O91": [0.91, 0.83, -2.26], "Al144": [1.54, -1.49, -2.07], "Hf20": [-2.32, 1.5, 1.12], "Al167": [-0.54, 0.14, -3.2], "O222": [1.73, 2.5, 1.33], "Hf25": [0.05, 2.78, -1.92], "O227": [-1.57, 1.59, -2.71], "Hf30": [-2.7, -2.01, -1.41], "O61": [-3.39, 1.23, -0.57], "Hf10": [2.43, -2.72, 0.59], "O225": [0.57, -1.33, -3.57], "O58": [2.05, -0.19, 3.27], "O108": [3.1, -0.65, -2.23], "O214": [2.22, -3.07, -1.61], "O184": [1.1, 3.67, 1.87], "Hf28": [3.01, 1.48, 2.73], "O46": [-1.35, 4.03, -0.91], "O86": [1.26, 4.15, -0.7], "O219": [0.38, -4.48, 0.09], "O89": [1.53, 2.32, 3.96], "Hf3": [-0.37, 4.78, 0.77], "O79": [4.18, 2.49, 1.21], "Hf36": [-0.3, 3.47, 3.82], "Hf37": [3.0, 4.13, 0.85], "O120": [-0.29, 3.87, -3.48], "O42": [4.47, -2.68, -0.21], "O202": [0.05, -4.4, -2.82], "Hf38": [1.38, -4.91, -1.6], "O57": [4.81, 0.49, 2.55], "O87": [2.98, -4.77, 0.17], "Hf18": [-3.05, 5.09, -1.08], "O236": [4.39, 4.19, -0.72], "O90": [4.01, 2.18, 4.33], "Al136": [-0.03, 3.68, -5.16], "Hf34": [4.59, -4.64, -1.09], "O230": [5.29, -3.37, -2.49], "O189": [3.31, 5.37, -2.65], "O193": [-4.72, -4.99, -0.17]}}, "higher_forms_without_the_electronic_search": {"HSE06": [{"eV_higher": 0.26, "net_spin_moment_mu_B": 0, "new_bonds_angstrom": {"Hf3–O86": 2.38, "Hf38–O87": 2.39, "O62–Al251": 1.86, "O198–Al251": 1.81, "O199–O222": 1.49, "O199–Al251": 1.9, "O222–Al251": 1.82, "O229–Al251": 1.83}, "broken_bonds_angstrom": {"Hf38–O46": 3.44, "Hf38–O120": 3.28, "O86–Al161": 2.75, "Al144–O202": 3.14}}], "r²SCAN": [{"eV_higher": 0.16, "net_spin_moment_mu_B": 0, "new_bonds_angstrom": {"Hf3–O86": 2.38, "Hf20–O51": 2.81, "Hf38–O87": 2.41, "O62–Al251": 1.86, "O198–Al251": 1.81, "O199–O222": 1.53, "O199–Al251": 1.91, "O222–Al251": 1.83, "O229–Al251": 1.83}, "broken_bonds_angstrom": {"Hf38–O46": 3.45, "Hf38–O120": 3.25, "O86–Al161": 2.75, "Al144–O202": 3.08}}, {"eV_higher": 0.21, "net_spin_moment_mu_B": 0, "new_bonds_angstrom": {"Hf3–O86": 2.25, "Hf9–O249": 2.73, "Hf36–O184": 2.39, "Hf37–O222": 2.13, "Hf38–O87": 2.1, "O62–Al144": 1.82, "O62–Al251": 1.87, "O108–Al147": 1.94, "O184–O222": 1.47, "O198–Al251": 1.73, "O199–Al251": 1.77, "O229–Al251": 1.81}, "broken_bonds_angstrom": {"Hf10–O219": 3.25, "Hf28–O184": 3.04, "Hf34–O214": 3.3, "Hf38–O46": 3.57, "Hf38–O120": 3.39, "O62–Al167": 2.75, "O86–Al161": 2.95, "O108–Al144": 3.46, "Al144–O198": 3.29, "Al147–O183": 2.99}}, {"eV_higher": 0.25, "net_spin_moment_mu_B": 0, "new_bonds_angstrom": {"Hf3–O86": 2.27, "Hf36–O184": 2.39, "Hf37–O222": 2.12, "Hf38–O87": 2.3, "O60–Al151": 2.12, "O62–Al251": 1.82, "O98–Al151": 2.01, "O115–Al126": 2.19, "Al144–O235": 1.85, "O184–O222": 1.47, "O198–Al251": 1.74, "O199–Al251": 1.78, "O229–Al251": 1.83}, "broken_bonds_angstrom": {"Hf10–O219": 2.91, "Hf28–O184": 3.05, "Hf34–O214": 2.86, "Hf38–O46": 3.55, "Hf38–O120": 3.44, "O86–Al161": 2.95, "O96–Al146": 2.4, "Al144–O198": 3.49, "Al144–O202": 3.2, "Al151–O235": 2.46}}, {"eV_higher": 1.62, "net_spin_moment_mu_B": 0, "new_bonds_angstrom": {"Hf38–O87": 2.44, "O62–Al251": 2.11, "O91–O199": 1.51, "O198–Al251": 1.81, "O199–Al251": 1.91, "O222–Al251": 1.76, "O229–Al251": 1.87}, "broken_bonds_angstrom": {"Hf20–O199": 4.14, "Hf38–O46": 3.37, "Hf38–O120": 3.44, "Al144–O202": 3.02}}]}}, {"charge": "0", "formation_energy_eV": {"HSE06": 4.13, "HISS": 4.2, "r²SCAN": 4.17}, "in_HSE06": {"net_spin_moment_mu_B": 1, "atoms": [{"atom": "Al251", "bonds_angstrom": {"O199": 1.811, "O198": 1.852, "O229": 1.869, "O222": 1.893, "O62": 1.985}, "iao_charge": 1.24}, {"atom": "O222", "bonds_angstrom": {"Al251": 1.893, "Hf28": 2.168}, "bond_angles_degrees": [162.5], "iao_charge": -0.48, "iao_charge_in_the_clean_stack": -0.71}, {"atom": "Hf38", "bonds_angstrom": {"O202": 1.879, "O219": 2.006, "O214": 2.025, "O86": 2.12, "O189": 2.31, "O87": 2.402}, "iao_charge": 1.53, "iao_charge_in_the_clean_stack": 1.6}, {"atom": "O46", "bonds_angstrom": {"Hf18": 2.006, "Hf3": 2.089, "Hf25": 2.121}, "bond_angles_degrees": [103.8, 112.1, 144.1], "iao_charge": -0.74, "iao_charge_in_the_clean_stack": -0.78}, {"atom": "O120", "bonds_angstrom": {"Al136": 1.707, "Hf25": 1.942}, "bond_angles_degrees": [132.0], "iao_charge": -0.81, "iao_charge_in_the_clean_stack": -0.83}, {"atom": "O86", "bonds_angstrom": {"Hf38": 2.12, "Hf25": 2.196, "Hf37": 2.307, "Hf3": 2.332}, "bond_angles_degrees": [87.3, 94.0, 94.4, 102.0, 110.1, 147.7], "iao_charge": -0.81, "iao_charge_in_the_clean_stack": -0.82}, {"atom": "Al161", "bonds_angstrom": {"O236": 1.807, "O49": 1.813, "O101": 1.821, "O173": 1.823, "O189": 1.896}, "iao_charge": 1.22, "iao_charge_in_the_clean_stack": 1.19}, {"atom": "Al144", "bonds_angstrom": {"O214": 1.774, "O225": 1.787, "O108": 1.795, "O198": 1.823}, "bond_angles_degrees": [87.9, 96.2, 101.6, 108.7, 124.2, 131.5], "iao_charge": 1.32, "iao_charge_in_the_clean_stack": 1.28}], "new_bonds_angstrom": {"Hf3–O86": 2.33, "Hf38–O87": 2.4, "O62–Al251": 1.98, "O198–Al251": 1.85, "O199–Al251": 1.81, "O222–Al251": 1.89, "O229–Al251": 1.87}, "broken_bonds_angstrom": {"Hf38–O46": 3.32, "Hf38–O120": 3.33, "O86–Al161": 2.73, "Al144–O202": 3.19}, "largest_move_of_a_host_atom_angstrom": {"within 5 Å": 0.62, "beyond": 0.62}, "hirshfeld_spins": {"O222": 0.82}, "hyperfine_couplings_MHz": [{"atom": "O222", "isotope": "O-17", "isotropic": -51.2, "principal_values": [-315.1, 80.0, 81.4]}, {"atom": "O199", "isotope": "O-17", "isotropic": -12.0, "principal_values": [-33.8, -1.2, -1.1]}, {"atom": "Al251", "isotope": "Al-27", "isotropic": -25.0, "principal_values": [-26.4, -25.9, -22.8]}, {"atom": "O198", "isotope": "O-17", "isotropic": -12.3, "principal_values": [-25.2, -6.0, -5.9]}], "localised_orbitals": [{"eV": 2.74, "spin": "down", "filling": 0.0, "share_on_the_near_atoms": 0.86, "largest_shares": {"O222": 0.75}}], "included_correction_for_periodic_images_eV": 0.0, "near_atoms_angstrom": {"Al251": [0.0, 0.0, 0.0], "O199": [-0.64, 1.69, -0.15], "O198": [1.19, -1.38, -0.31], "O229": [-1.3, -0.33, 1.3], "O222": [1.45, 0.79, 0.93], "O62": [-1.05, -0.75, -1.51], "O91": [0.92, 0.84, -2.22], "Hf20": [-2.34, 1.48, 1.1], "Al144": [1.58, -1.61, -2.07], "Al167": [-0.52, 0.12, -3.13], "Hf25": [0.08, 2.8, -1.97], "O227": [-1.56, 1.61, -2.74], "Hf30": [-2.63, -1.95, -1.36], "O61": [-3.43, 1.24, -0.57], "Hf10": [2.48, -2.76, 0.59], "O225": [0.6, -1.34, -3.54], "O108": [3.11, -0.68, -2.23], "Hf28": [2.75, 1.5, 2.51], "O214": [2.34, -3.15, -1.65], "O46": [-1.21, 4.12, -0.93], "O86": [1.42, 4.08, -0.8], "Hf3": [-0.18, 4.54, 0.84], "O101": [2.15, 2.85, -3.01], "O49": [3.97, 1.86, -1.64], "O219": [0.5, -4.65, 0.17], "O202": [0.07, -4.34, -2.76], "O120": [-0.28, 3.92, -3.52], "Hf37": [3.01, 4.24, 0.86], "Hf38": [1.41, -4.95, -1.59], "Al161": [3.66, 3.54, -2.26], "O87": [3.08, -4.76, 0.12], "Hf18": [-2.95, 5.12, -1.04], "O236": [4.47, 4.18, -0.77], "Al136": [0.0, 3.68, -5.18], "O173": [4.51, 3.31, -3.85], "O189": [3.32, 5.35, -2.68]}}, "change of HSE06's formation energy in a cell of twice the area, eV": 0.16, "higher_forms_without_the_electronic_search": {"r²SCAN": [{"eV_higher": 0.58, "net_spin_moment_mu_B": 1, "new_bonds_angstrom": {"Hf3–O86": 2.28, "Hf6–O79": 2.57, "Hf9–O249": 2.71, "Hf36–O184": 2.33, "Hf37–O222": 2.09, "Hf38–O87": 2.41, "O62–Al251": 1.82, "O198–Al251": 1.8, "O199–Al251": 1.77, "O229–Al251": 1.8}, "broken_bonds_angstrom": {"Hf28–O184": 3.2, "Hf34–O214": 2.86, "Hf38–O46": 3.49, "Hf38–O120": 3.3, "O86–Al161": 2.95, "Al144–O202": 3.26}}]}}, {"charge": "−1", "formation_energy_eV": {"HSE06": 5.48, "HISS": 6.08, "r²SCAN": 4.82}, "in_HSE06": {"net_spin_moment_mu_B": 0, "atoms": [{"atom": "Al251", "bonds_angstrom": {"O222": 1.73, "O199": 1.794, "O198": 1.826, "O229": 1.842}, "bond_angles_degrees": [87.9, 94.7, 101.3, 112.3, 121.5, 142.3], "iao_charge": 1.27}, {"atom": "Hf34", "bonds_angstrom": {"O193": 1.962, "O230": 2.006, "O87": 2.03, "O236": 2.184, "O42": 2.185, "O189": 2.274}, "iao_charge": 1.56, "iao_charge_in_the_clean_stack": 1.59}, {"atom": "O214", "bonds_angstrom": {"Al144": 1.796, "Hf38": 2.024, "Hf10": 2.257}, "bond_angles_degrees": [96.9, 100.1, 126.7], "iao_charge": -0.83, "iao_charge_in_the_clean_stack": -0.82}, {"atom": "Hf38", "bonds_angstrom": {"O202": 1.884, "O219": 1.999, "O214": 2.024, "O86": 2.131, "O189": 2.335, "O87": 2.392}, "iao_charge": 1.53, "iao_charge_in_the_clean_stack": 1.6}, {"atom": "O46", "bonds_angstrom": {"Hf18": 2.002, "Hf3": 2.104, "Hf25": 2.126}, "bond_angles_degrees": [104.8, 110.0, 144.6], "iao_charge": -0.74, "iao_charge_in_the_clean_stack": -0.78}, {"atom": "O120", "bonds_angstrom": {"Al136": 1.703, "Hf25": 1.956}, "bond_angles_degrees": [132.1], "iao_charge": -0.82, "iao_charge_in_the_clean_stack": -0.83}, {"atom": "O86", "bonds_angstrom": {"Hf38": 2.131, "Hf25": 2.208, "Hf3": 2.318, "Hf37": 2.333}, "bond_angles_degrees": [87.5, 93.8, 95.5, 102.2, 111.4, 145.9], "iao_charge": -0.82, "iao_charge_in_the_clean_stack": -0.82}, {"atom": "Al161", "bonds_angstrom": {"O236": 1.799, "O49": 1.813, "O101": 1.817, "O173": 1.832, "O189": 1.904}, "iao_charge": 1.22, "iao_charge_in_the_clean_stack": 1.19}], "new_bonds_angstrom": {"Hf3–O86": 2.32, "Hf36–O184": 2.55, "Hf38–O87": 2.39, "O198–Al251": 1.83, "O199–Al251": 1.79, "O222–Al251": 1.73, "O229–Al251": 1.84}, "broken_bonds_angstrom": {"Hf34–O214": 2.9, "Hf38–O46": 3.41, "Hf38–O120": 3.33, "O86–Al161": 2.78, "Al144–O202": 3.24}, "largest_move_of_a_host_atom_angstrom": {"within 5 Å": 0.69, "beyond": 0.61}, "included_correction_for_periodic_images_eV": 0.08, "near_atoms_angstrom": {"Al251": [0.26, 0.15, 0.36], "O199": [-0.62, 1.62, -0.16], "O198": [1.09, -1.34, -0.29], "O229": [-1.19, -0.27, 1.42], "O222": [1.7, 0.83, 1.03], "O62": [-1.19, -0.85, -1.77], "O91": [0.89, 0.84, -2.28], "Al144": [1.46, -1.53, -2.05], "Hf20": [-2.32, 1.48, 1.06], "Al167": [-0.58, 0.13, -3.17], "Hf25": [0.05, 2.77, -1.95], "O227": [-1.59, 1.64, -2.74], "Hf30": [-2.69, -1.99, -1.44], "Hf10": [2.45, -2.71, 0.59], "O61": [-3.45, 1.23, -0.58], "O108": [3.05, -0.67, -2.21], "O225": [0.59, -1.33, -3.6], "O214": [2.25, -3.09, -1.63], "O46": [-1.29, 4.06, -0.91], "O86": [1.35, 4.12, -0.78], "O219": [0.43, -4.59, 0.14], "O101": [2.14, 2.86, -2.99], "O49": [3.96, 1.87, -1.62], "Hf3": [-0.24, 4.63, 0.83], "O202": [0.02, -4.34, -2.78], "O42": [4.5, -2.67, -0.2], "O120": [-0.28, 3.91, -3.5], "Hf37": [2.95, 4.27, 0.91], "Hf38": [1.37, -4.91, -1.59], "Al161": [3.65, 3.54, -2.24], "O87": [3.01, -4.74, 0.13], "Hf18": [-3.0, 5.09, -1.04], "O236": [4.42, 4.2, -0.75], "Al136": [-0.02, 3.67, -5.17], "Hf34": [4.62, -4.66, -1.1], "O230": [5.28, -3.38, -2.5], "O173": [4.5, 3.32, -3.84], "O189": [3.3, 5.36, -2.67], "O193": [-4.69, -4.98, -0.15]}}, "change of HSE06's formation energy in a cell of twice the area, eV": 0.17, "higher_forms_without_the_electronic_search": {"r²SCAN": [{"eV_higher": 0.08, "net_spin_moment_mu_B": 0, "new_bonds_angstrom": {"Hf8–O90": 2.27, "O62–Al251": 2.04, "O91–Al251": 2.21, "O198–Al251": 1.94, "O199–Al251": 1.9, "O222–Al251": 1.8, "O229–Al251": 2.03}, "broken_bonds_angstrom": {"Hf28–O90": 2.93}}, {"eV_higher": 0.45, "net_spin_moment_mu_B": 0, "new_bonds_angstrom": {"Hf3–O86": 2.24, "Hf9–O249": 2.54, "Hf10–O222": 2.25, "Hf38–O87": 2.22, "O198–Al251": 1.78, "O199–Al251": 1.78, "O222–Al251": 1.83, "O229–Al251": 1.83}, "broken_bonds_angstrom": {"Hf10–O87": 2.85, "Hf10–O219": 3.52, "Hf38–O46": 3.45, "Hf38–O120": 3.47, "O86–Al161": 2.76, "Al144–O202": 2.9}}, {"eV_higher": 0.89, "net_spin_moment_mu_B": 0, "new_bonds_angstrom": {"Hf3–O86": 2.3, "Hf6–O79": 2.31, "Hf9–O249": 2.38, "Hf21–O51": 2.24, "Hf36–O184": 2.23, "Hf37–O222": 2.07, "Hf38–O87": 2.38, "O62–Al251": 1.82, "O198–Al251": 1.8, "O199–Al251": 1.77, "O229–Al251": 1.78}, "broken_bonds_angstrom": {"Hf28–O184": 3.32, "Hf34–O214": 2.89, "Hf36–O51": 3.06, "Hf38–O46": 3.49, "Hf38–O120": 3.29, "O86–Al161": 2.96, "Al144–O202": 3.24}}]}}], "to_add_to_HSE06's_formation_energies_eV": {"with Hf from amorphous HfO₂ that is in equilibrium with the element O": -10.39, "with Al from amorphous Al₂O₃ that is in equilibrium with the element O": 7.49}, "charges_tried_and_not_held": {"r²SCAN": {"+3": "a hole lay in the stack's own filled states, wholly or in part"}}, "agreement_of_the_functionals": {"formation_energies_of_one_sign": "3 of 3"}, "run_times": ["r²SCAN relaxation in our DFT code, 19 runs (250 atoms): 68 to 1,010 s each on 16 vCPUs (AMD EPYC, AMD EPYC 9755, Intel Xeon, Intel Xeon 6975P-C).", "search of the defect's forms with the learned potential PET-MAD, 2 runs (250 atoms): 225 to 226 s each on 16 vCPUs (Intel Xeon).", "r²SCAN single point with a search for lower states in our DFT code (250 atoms): 233 s on 16 vCPUs (AMD EPYC).", "r²SCAN rough single points on the proposed forms in our DFT code, 3 runs (250 atoms): 164 to 423 s each on 16 vCPUs (AMD EPYC 9755, Intel Xeon, Intel Xeon 6975P-C).", "relaxations with a learned potential, and not DFT, 6 runs (250 atoms): 7 to 22 s each on one shared H100.", "r²SCAN single point with a search for lower states in our DFT code, 3 runs (250 atoms): 15 s each on one H100.", "r²SCAN relaxation in our DFT code, 8 runs (250 atoms): 12 to 28 s each on one H100.", "HSE06 relaxation in our DFT code (250 atoms): 497 s on 16 vCPUs (AMD EPYC).", "HSE06 single point with a search for lower states in our DFT code (250 atoms): 50 s on one H200.", "HSE06 relaxation in our DFT code, 7 runs (250 to 500 atoms): 19 to 118 s each on one H100.", "HSE06 single point with a search for lower states in our DFT code, 5 runs (250 atoms): 50 to 104 s each on one H100.", "HISS single point with a search for lower states in our DFT code, 3 runs (250 atoms): 66 to 79 s each on one H100.", "HISS single point with a search for lower states in our DFT code (250 atoms): 88 s on one H200.", "TASK single point with a search for lower states in our DFT code, 3 runs (250 atoms): 15 to 20 s each on one H100.", "TASK single point with a search for lower states in our DFT code (250 atoms): 205 s on 16 vCPUs (AMD EPYC).", "HSE06 relaxation in our DFT code (500 atoms): 27 s on one H200."]}